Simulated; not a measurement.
{"formula": "V4ZnC2As", "space_group": "P-6m2", "property": "Bader charges", "method": {"name": "r²SCAN, with Bader's analysis of the density", "program": "our DFT code", "known_error": "In our tests on over 100 crystals, our DFT code's and VASP's mean charges of an element differed by 0.01 e in the median, and by about 0.3 e at most, in perchlorates, where our DFT code's match a calculation with all the electrons."}, "notes": ["Sites are numbered by element in the order of the structure's list, and are given only where an element's atoms differ by 0.05 e or more.", "A Bader charge is not an oxidation state: in a salt it's usually smaller, and in an alloy it also counts how the atoms share the space.", "Our own script averages the atoms' charges, and gives any maximum of the density on a bond between two like atoms of a non-metal or metalloid to those atoms.", "Electrons between the atoms, as in an electride, count as an atom's unless the density has a maximum there."], "values": {"mean_charges_e": {"V": 1.27, "Zn": -0.55, "C": -1.81, "As": -0.93}, "charges_of_unlike_sites_e": {"V1": 1.32, "V2": 1.23}, "mean_basin_volumes_Å3": {"V": 9.2, "Zn": 18.1, "C": 11.0, "As": 17.6}}, "structure": {"cell": {"a": 3.013, "c": 12.049}, "sites": [["V", "2g", 0, 0, 0.3509], ["V", "2h", "1/3", "2/3", 0.1752], ["Zn", "1a", 0, 0, 0], ["C", "2i", "2/3", "1/3", 0.2587], ["As", "1d", "1/3", "2/3", 0.5]], "relaxed_in": "r²SCAN", "starting_structure": "a calculated one from the Open Quantum Materials Database"}, "ground_state": {"method": "r²SCAN", "program": "our DFT code", "energy_above_hull_meV_per_atom": 54, "magnetic_order": "none"}, "run_times": {"this_property": ["Our DFT code, r²SCAN single point with Bader charges (8 atoms, 1,024 k-points): 24 s on 4 vCPUs (AMD EPYC)."]}}